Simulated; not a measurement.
{"formula": "Mg2GeSe4", "space_group": "Pnma", "property": "an insulator's quasiparticle gap, with spin–orbit coupling", "method": {"name": "G₀W₀ with spin–orbit coupling, starting from the crystal as relaxed in r²SCAN", "program": "dft", "run_in": "G₀W₀ with spin–orbit coupling", "as_run": ["G₀W₀ from r²SCAN, by the DFT code, on the structure that r²SCAN relaxed in the DFT code, with the screening's full dependence on frequency and without phonons. Each band edge is then moved as spin–orbit coupling moves it in r²SCAN."], "by_quantity": ["band gap, least direct gap: G₀W₀ from r²SCAN, plus r²SCAN's shift by spin–orbit coupling"], "in_general": "One step of many-body perturbation theory corrects the band edges, usually r²SCAN's. With elements beyond Ni, each then moves as spin–orbit coupling moves it in r²SCAN. Excitons and phonons are left out. On 23 heavy-atom crystals it missed measured gaps by 0.2 eV on average and 0.9 at worst, mostly too wide. Beyond those, CsF's was 0.8 too narrow. Copper's filled d levels make gaps about 1 eV too narrow, probably partly because our basis is incomplete. The DFT code calculates the quasiparticle levels, and r²SCAN's with and without the coupling. Our own scripts extrapolate the first in plane waves and k-points, interpolate them onto the crystal's denser bands, and add the coupling's effect.", "caveats": ["No parameter was fitted to measurement, but r²SCAN is G₀W₀'s usual start here because it came nearest to measured gaps in tests, which may have included this crystal."]}, "notes": ["G₀W₀ from r²SCAN, by the DFT code, on the structure that r²SCAN relaxed in the DFT code, with the screening's full dependence on frequency and without phonons. Each band edge is then moved as spin–orbit coupling moves it in r²SCAN."], "caution": "Some of these results are doubtful; see the notes after them.", "structure": {"cell": {"a": 13.503, "b": 7.856, "c": 6.341}, "sites": [["Mg", "4a", 0, 0, 0], ["Mg", "4c", 0.2312, 0.25, 0.4968], ["Ge", "4c", 0.4116, 0.25, 0.9108], ["Se", "4c", 0.0709, 0.25, 0.748], ["Se", "4c", 0.4073, 0.25, 0.2787], ["Se", "8d", 0.168, 0.5157, 0.2458]], "relaxed_in": "r²SCAN", "starting_structure": "a calculated one from the Materials Project"}, "values": {"band_gap_by_G₀W₀_plus_r²SCAN's_shift_by_spin–orbit_coupling_in_eV": 2.96, "least_direct_gap_by_G₀W₀_plus_r²SCAN's_shift_by_spin–orbit_coupling_in_eV": 3.07, "excess_of_the_least_direct_gap_over_the_band_gap_by_G₀W₀_plus_r²SCAN's_shift_by_spin–orbit_coupling_in_eV": 0.11}, "notes_on_the_results": {"notes": ["Band gap in G₀W₀, with spin–orbit coupling: 2.96 eV, indirect, from Γ to a point near k = (0, 0, 0.33). The least direct gap is 3.07 eV, at a point near k = (0, 0, 0.3). Here k is in the reciprocal axes of the conventional cell. Without the coupling the band gap is 3.03 eV. The steps and the error that follow are of that gap.", "In r²SCAN, G₀W₀'s two edge states lie 1.87 eV apart. With bare exact exchange in place of r²SCAN's exchange and correlation they would lie 8.2 eV apart, so screening takes back 5.1 eV. The quasiparticles' weights Z are 0.78 at the top and 0.80 at the bottom.", "Convergence: 8 k-points, with the screening and the empty bands cut off at 100 eV, give an unconverged 2.94 eV. Extrapolating the mesh, from 4 and 8 points, changes that by +0.03 eV. Extrapolating the basis, by runs with harder PAW files and cutoffs of up to 260 eV on a coarser mesh, and by a remainder that is fitted to higher cutoffs in small cells, changes it by +0.06 eV. An edge lies between the mesh's points, where the correction is interpolated. The numerical error is about ±0.06 eV, mostly from the basis."], "on_the_method": {"caveats": ["An edge lies between the mesh's points, where the correction is interpolated. The numerical error is about ±0.06 eV, mostly from the basis."], "uncertainty_of_the_calculation": {"band gap": "0.06 eV"}}}, "run_times": {"this_calculation": ["G₀W₀@r²SCAN quasiparticle energies with their ground state, 4 runs (28 atoms): from 29 s (4 k-points, 1,723 bands, 100 eV screening cutoff) to 96 s (2 k-points, 3,433 bands, 165 eV screening cutoff) on 16 vCPUs (AMD EPYC), summing to 4.6 min.", "G₀W₀@r²SCAN quasiparticle energies with their ground state (28 atoms, 2 k-points, 1,723 bands, 100 eV screening cutoff): 48 s on 4 vCPUs (AMD EPYC).", "G₀W₀@r²SCAN quasiparticle energies with their ground state (28 atoms, 2 k-points, 6,599 bands, 260 eV screening cutoff): 6.9 min on 60 vCPUs (AMD EPYC).", "r²SCAN single point with band energies (28 atoms, 18 k-points, bands at 2 k-points): 15 s on 4 vCPUs (AMD EPYC).", "r²SCAN+SOC single point with band energies (28 atoms, 18 k-points, with a search for the band edges over many further k-points): 56 s on 16 vCPUs (Intel Xeon).", "Together these used 8.4 vCPU-hours."]}}